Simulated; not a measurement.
{"formula": "LaGaO3", "space_group": "Pnma", "property": "the thermal expansion, the Grüneisen parameter, and the volume and bulk modulus when warm", "method": {"name": "quasi-harmonic phonons, starting from the crystal as relaxed in r²SCAN", "program": "The DFT code; the learned potential PET-MAD; the learned potential PET-OMat", "settings": {"functional": "PBEsol", "axes": false}, "run_in": "PBEsol", "by_quantity": ["bulk modulus: PBEsol, Reuss's bound at 300 K, on the crystal relaxed again in that", "Grüneisen parameter: PBEsol, quasi-harmonic to first order, at 300 K, on the crystal relaxed again in that", "heat capacity: PBEsol, quasi-harmonic to first order, at constant pressure, with the electrons' part, if any, at 300 K, on the crystal relaxed again in that", "linear thermal expansion: PBEsol, quasi-harmonic to first order, at 300 K, on the crystal relaxed again in that; a mean over directions", "mean linear thermal expansion: PBEsol, quasi-harmonic to first order, on the crystal relaxed again in that; a mean over directions"], "in_general": "Phonons at a few wavevectors are calculated with the crystal pulled and pushed, after relaxing it in the chosen functional. Grüneisen's relation gives the expansion, at the volume of 0 K. Further anharmonicity and magnetic disorder are left out. For 50 simple crystals at 300 K, PBEsol and r²SCAN were typically 5–10% off measurement, and one time in ten a quarter off (Adachi, 2009; Corruccini and Gniewek, 1961; others). The DFT code gives the forces and stresses. Our own scripts take the compliance and the phonons by finite differences, and sum over the modes. Learned potentials, on structures that they relaxed, usually guide the choice of wavevectors and swelling.", "caveats": ["Learned potentials only chose its wavevectors and screened its stability.", "This first-order formula was chosen here over the full quasi-harmonic one because it matched measured expansions better, and this crystal may have been among those compared."]}, "structure": {"cell": {"a": 5.501, "b": 7.782, "c": 5.522}, "sites": [["La", "4c", 0.0203, 0.25, 0.4947], ["Ga", "4a", 0, 0, 0], ["O", "4c", -0.0086, 0.25, 0.9307], ["O", "8d", 0.2261, 0.5371, 0.7267]], "relaxed_in": "r²SCAN", "starting_structure": "a measured one from the Crystallography Open Database"}, "values": {"mean_linear_thermal_expansion_at_300_K_by_PBEsol_in_10⁻⁶/K": 7.6, "mean_linear_thermal_expansion_from_300_to_1000_K_by_PBEsol_in_10⁻⁶/K": 9.0, "mean_Grüneisen_parameter_at_300_K_by_PBEsol": 1.31, "thermal_pressure_coefficient_at_300_K_by_PBEsol_in_MPa/K": 3.78, "Reuss_bulk_modulus_at_300_K_by_PBEsol_in_GPa": "163.7 (and 170.8 at 0 K without vibrations)", "heat_capacity_at_constant_pressure_at_300_K_by_PBEsol_in_J/(K·mol_of_atoms)": 20.7, "volume_at_300_K_with_vibrations_by_PBEsol_in_Å³_per_atom": "11.87 (and 11.74 without them)", "mean_linear_thermal_expansion_at_300_K_in_the_full_quasi-harmonic_approximation_by_PBEsol_in_10⁻⁶/K": 7.8, "share_of_the_positive_part_of_the_expansion_at_300_K_that_modes_with_a_negative_Grüneisen_parameter_cancel_by_PBEsol_in_%": 0}, "notes_on_the_results": {"notes": ["Thermal expansion, quasi-harmonic to first order, in the DFT code with PBEsol, after relaxing the crystal again in that method, to 11.74 Å³ per atom. The phonons are frozen waves at one special wavevector, in a supercell of 40 atoms, with the crystal pulled and pushed by up to 0.8%. The wavevectors were chosen by the learned potentials PET-MAD and PET-OMat, which give 8.3 and 9.4 × 10⁻⁶/K for the mean coefficient, on structures that the potentials relaxed and DFT didn't. To judge by them, this set may miss the mean coefficient by 0.4 × 10⁻⁶/K.", "At 300 K the mean linear coefficient is 7.6 × 10⁻⁶/K. The mean coefficient is 3.0 at 100 K, 6.0 at 200 K, 8.4 at 400 K, 8.8 at 500 K, 9.2 at 700 K, 9.4 at 1000 K and 9.5 at 1300 K, and averages 9.0 from 300 to 1000 K. The modes and the stiffness are kept as at 0 K, so a real crystal's coefficient usually rises further when hot.", "At 300 K the coefficient is the mean Grüneisen parameter, 1.31, times the heat capacity, 2.88 J/(K cm³), over three times the bulk modulus, 166.2 GPa by Reuss's bound, all at the volume that zero-point motion gives at 0 K. The first two multiply to the thermal pressure coefficient, by which the pressure rises at fixed volume: 3.78 MPa/K. The full quasi-harmonic approximation, which lets the crystal soften as it swells and here, as a simplification, takes each frequency as a straight line in the strain, gives 7.8 × 10⁻⁶/K, and in insulators tends to overshoot.", "The lowest third of the modes, at 134 cm⁻¹ on average and with 53% of their kinetic energy on La, have a Grüneisen parameter of 1.05, and add 2.4 × 10⁻⁶/K to the mean coefficient. For the middle third (271 cm⁻¹, 53% on O) those are 1.21 and 2.5, and for the highest (499 cm⁻¹, 96% on O) 1.86 and 2.8. In our test, a finer set of wavevectors typically moved such a parameter by under 0.1, but by up to 0.4, and a frequency by up to 6%. No mode at these wavevectors has a negative Grüneisen parameter.", "Zero-point motion changes the static crystal's volume by +0.71%, and warming to 300 K by a further +0.38%, which makes 11.87 Å³ per atom. That takes the bulk modulus from the static crystal's 170.8 GPa to 163.7. The heat capacity at 300 K is 20.5 J/(K·mol of atoms) at constant volume, and 20.7 at constant pressure.", "The calculated modes' frequencies follow, in cm⁻¹ at the volume of 0 K, with each one's Grüneisen parameter under an even pressure in brackets. At q = (0, 1/2, 1/2): 2 × 81 (0.48), 2 × 87 (0.66), 2 × 92 (1.17), 2 × 107 (1.82), 2 × 113 (1.68), 2 × 117 (1.26), 2 × 171 (0.92), 2 × 181 (1.10), 2 × 194 (0.75), 2 × 199 (0.58), 2 × 218 (0.95), 2 × 223 (1.35), 2 × 227 (1.31), 2 × 236 (1.19), 2 × 263 (1.31), 2 × 282 (1.05), 2 × 296 (1.39), 2 × 299 (1.77), 2 × 329 (1.01), 2 × 339 (0.74), 2 × 368 (1.33), 2 × 373 (1.31), 2 × 474 (2.65), 2 × 484 (2.48), 2 × 486 (2.46), 2 × 492 (2.34), 2 × 500 (1.11), 2 × 508 (1.08), 2 × 654 (2.06), 2 × 656 (2.02). Here q is in the reciprocal axes of the conventional cell.", "In DFT the crystal is stable at the wavevectors that were calculated, near the volume that zero-point motion gives it, and hasn't been tested elsewhere. It is stable throughout the zone in the learned potentials PET-MAD and PET-OMat, on structures that the potentials relaxed and DFT didn't. Left out are defects, melting and other changes of phase, and any anharmonicity beyond the modes' shift with strain."], "on_the_method": {"caveats": ["For the middle third (271 cm⁻¹, 53% on O) those are 1.21 and 2.5, and for the highest (499 cm⁻¹, 96% on O) 1.86 and 2.8. In our test, a finer set of wavevectors typically moved such a parameter by under 0.1, but by up to 0.4, and a frequency by up to 6%."]}}, "run_times": {"this_calculation": ["PBEsol single point, 42 runs: from 3 s (20 atoms, 36 k-points) to 30 s (40 atoms, 24 k-points) on 4 vCPUs (AMD EPYC), summing to 9.7 min.", "PBEsol relaxation (20 atoms, 36 k-points, 6 steps): 21 s on 4 vCPUs (AMD EPYC).", "The learned potential PET-MAD, relaxation, and quasi-harmonic phonons in supercells (20-atom unit cell): 2.1 min on 4 vCPUs (Intel Xeon).", "The learned potential PET-OMat, relaxation, and quasi-harmonic phonons in supercells (20-atom unit cell): 78 s on 4 vCPUs (Intel Xeon).", "Together these used 54 vCPU-minutes."]}}